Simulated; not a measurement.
{"formula": "Sr(PF6)Cl", "space_group": "R3m", "property": "effective masses", "method": {"name": "r²SCAN without spin–orbit coupling or phonons, as the bare bands' conductivity masses, averaged over each edge's carriers at 300 K", "program": "The DFT code and BoltzTraP2 26.3.1", "known_error": "We have no test on bands as narrow as its holes', whose masses depend strongly on the functional, and whose real carriers often hop as small polarons, while in our tests the electrons' masses of 12 semiconductors were 8% off HSE06's."}, "notes": ["A carrier's mass is the harmonic mean over directions.", "The distance to the next band is the least at one k-point, among the states within 0.1 eV of the edge.", "A density-of-states mass gives the effective density of states at 300 K, and can lie under the conductivity mass where a band isn't parabolic.", "Coordinates of k are in the reciprocal axes of the conventional cell.", "The remaining notes are on the crystal's structure and ground state.", "The gap of a halide in r²SCAN is typically 25 to 35% too narrow, by our tests."], "caution": "The crystal's structure or ground state is in some doubt; see the notes after the results.", "structure": {"cell": {"a": 5.149, "c": 18.612}, "sites": [["Sr", "3a", 0, 0, 0], ["P", "3a", 0, 0, 0.1781], ["Cl", "3a", 0, 0, 0.6758], ["F", "9b", 0.1467, 0.8533, 0.1276], ["F", "9b", 0.1857, 0.8143, 0.8953]], "relaxed_in": "r²SCAN", "starting_structure": "a calculated one from the Alexandria database"}, "values": {"electron_mass_mₑ": 0.55, "electron_masses_by_direction_mₑ": {"in the ab plane": 0.49, "along c": 0.74}, "electron_density_of_states_mass_mₑ": 0.55, "effective_density_of_conduction_states_at_300_K_per_cm3": 1e+19, "conduction_bottom_at": "Γ", "distance_to_the_next_conduction_band_eV": 1.37, "hole_mass_mₑ": 34, "hole_masses_by_direction_mₑ": {"in the ab plane": 36, "along c": 32}, "hole_density_of_states_mass_mₑ": 27, "effective_density_of_valence_states_at_300_K_per_cm3": 3.6e+21, "valence_top_at": "zone-boundary point k = (0, 0.5, 1)", "distance_to_the_next_valence_band_eV": 0.54}, "ground_state": {"method": "r²SCAN", "program": "dft", "energy_above_hull_meV_per_atom": 35, "magnetic_order": "none"}, "notes_on_the_results": {"notes": ["The remaining notes are on the crystal's structure and ground state.", "The crystal's relaxation began in space group Cm with 9 atoms in the primitive cell, and ended within 0.03 Å of the higher symmetry of space group R3m.", "The crystal lies 35 meV per atom above another structure of this formula, one from our own calculations in space group Pnma."]}, "run_times": {"this_property": ["r²SCAN single point with band energies, 3 runs (9 atoms, 75 k-points): from 9 s (bands at 114 k-points) to 28 s (bands at 118 k-points) on 4 vCPUs, summing to 58 s.", "r²SCAN single point with band energies, 2 runs (9 atoms, 75 k-points, bands at 320 k-points): 5 to 15 s each on 16 vCPUs.", "BoltzTraP2, band interpolation and Boltzmann transport (9 atoms, 2 bands, 337 irreducible k-points): 4 s on 4 vCPUs (AMD EPYC).", "Together these used 9.5 vCPU-minutes."]}}